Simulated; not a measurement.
{"formula": "Ba8P4OF2", "space_group": "I4/mmm", "property": "band gap under pressure", "method": {"name": "r²SCAN+rVV10, from cells of slightly less and more volume with the shape and atoms relaxed, at 0 K", "program": "dft", "known_error": "In our tests of r²SCAN on nine mostly stiff crystals without moments, the gap's dE/d ln V was on average 1.0 eV from the measured one and its dE/dP 7 meV per GPa, though a soft crystal's error per GPa can be many times that."}, "caution": "Some of these results are doubtful; see the notes after them.", "values": {"gap_slope_with_pressure_meV_per_GPa": -24.3, "gap_slope_with_log_volume_eV": 1.14, "least_direct_gap_slope_with_log_volume_eV": 1.14, "hydrostatic_bulk_modulus_GPa": 46.9}, "structure": {"cell": {"a": 5.038, "c": 35.313}, "sites": [["Ba", "4c", 0, 0.5, 0], ["Ba", "4d", 0, 0.5, 0.25], ["Ba", "4e", 0, 0, 0.0861], ["Ba", "4e", 0, 0, 0.3457], ["P", "4e", 0, 0, 0.1788], ["P", "4e", 0, 0, 0.4352], ["O", "2a", 0, 0, 0], ["F", "4e", 0, 0, 0.2733]], "relaxed_in": "r²SCAN+rVV10", "starting_structure": "a calculated one from the Open Quantum Materials Database"}, "ground_state": {"method": "r²SCAN+rVV10", "program": "dft", "energy_above_hull_meV_per_atom": 53, "band_gap_eV": 0.77, "magnetic_order": "none"}, "notes_on_the_results": {"notes": ["With 2% less and more volume (steps of 0.02 in ln V), and the shape and atoms relaxed, the pressure changes by +0.98 and −0.90 GPa, which is a bulk modulus of 46.9 GPa. Each 1% of volume changes a by 0.35% and c by 0.31%.", "The r²SCAN+rVV10 gap changes by −23 meV when squeezed and by +22 meV when stretched, so dE/d ln V is 1.14 eV and dE/dP is −24.3 meV per GPa.", "The gap stays direct, so the least direct gap has nearly the same slope.", "Its elastic constants didn't settle whether the structure is mechanically stable, and these results are for it with its symmetry kept.", "The remaining notes are on the crystal's structure and ground state.", "At its size, the gap in r²SCAN+rVV10 is typically 20 to 40% too narrow, by our tests, and can be under half the real one."]}, "run_times": {"this_property": ["r²SCAN+rVV10 relaxation in a fixed cell, 5 runs (15 atoms, 128 k-points): from 12 s (3 steps) to 28 s (5 steps) on 16 vCPUs (Intel Xeon), summing to 96 s.", "r²SCAN+rVV10 single point with band energies, 3 runs (15 atoms, 49 k-points): from 6 s (bands at 24 k-points) to 8 s (bands at 29 k-points) on 16 vCPUs, summing to 22 s.", "Together these used 31 vCPU-minutes."]}}